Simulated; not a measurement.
{"formula": "CoSbS", "space_group": "P2_13", "property": "refractive index and optical absorption", "method": {"name": "r²SCAN by independent particles, moved to HSE06's gap, without excitons, local fields, phonons or spin–orbit coupling", "program": "dft", "known_error": "In our tests on 54 crystals with direct gaps over 1.2 eV, it missed the refractive index measured below the gap by 3% on average, while Abbe numbers were about a quarter too high, and absorption near the edge was often only half the measured."}, "notes": ["If p, d or f levels of Sb form a band edge, spin–orbit coupling mixes them, which can brighten a weak or forbidden transition, though not one that parity forbids.", "The onsets share the error of HSE06's gap. In our tests on eight compounds of Cr, Fe, Co or Ni without moments, HSE06's gap was always wider than the measured one, by 0.5 to 2.3 eV, about as much as it lay above plain r²SCAN's.", "Coordinates of k are in the reciprocal axes of the conventional cell.", "The remaining notes are on the crystal's structure and ground state.", "A real form can lie above another if it is made at high pressure or temperature. DFT can also misrank two forms, as r²SCAN puts rutile above anatase, and hcp Co above bcc."], "caution": "Some of these results are doubtful; see the notes after them.", "structure": {"cell": {"a": 5.832}, "sites": [["Co", "4a", 0.017, 0.017, 0.017], ["Sb", "4a", 0.3734, 0.3734, 0.3734], ["S", "4a", 0.6216, 0.6216, 0.6216]], "relaxed_in": "r²SCAN", "starting_structure": "a calculated one from the Materials Project"}, "values": {"refractive_index_at_long_wavelengths": 4.14, "electronic_permittivity": 17.2, "refractive_index_at_589_nm": 5.66, "abbe_number": null, "onset_of_direct_absorption_at_1_per_μm_eV": 1.59, "onset_above_band_gap_eV": 0.18, "onset_of_direct_absorption_at_10_per_μm_eV": 1.87, "direct_absorption_at_589_nm_per_μm": 24, "efficiency_of_an_ideal_solar_cell_0.5_μm_thick_by_direct_absorption_percent": 26.1}, "ground_state": {"method": "r²SCAN", "program": "dft", "energy_above_hull_meV_per_atom": 21, "magnetic_order": "none"}, "notes_on_the_results": {"notes": ["Every transition is moved up by 0.59 eV, which makes the least direct gap 1.59 eV, as in HSE06. The band gap in HSE06 is 1.40 eV, and without phonons nothing is absorbed between the two.", "The transition across r²SCAN's least direct gap, at a point near k = (0.25, 0, 0), is weak: its Kane energy 2|p|²/m is 0.14 eV, as a mean over polarisations. The first transition at that point whose mean Kane energy is 1 eV or more lies 1.96 eV higher.", "Up to 9 eV, the mean ε₂, smoothed, has peaks of 22 at 2.4 eV, 21 at 3.4 eV and 7.3 at 7.7 eV.", "Light of 589 nm lies above the direct gap, so the index there is the real part of a complex one, which we haven't tested and which can change fast with the wavelength. The index doesn't rise from 656 nm to 486, where it is 5.44 and 4.51, so it has no Abbe number.", "Sunlight (AM1.5G) offers 32.7 mA/cm² above the band gap of 1.40 eV, of which a film 500 nm thick on a mirror, with no reflection at its front, absorbs 25.7 by direct transitions. With only the radiative loss of a perfect absorber with that gap, a film's efficiency would be 26.1%.", "Spin–orbit coupling, which is left out, narrows the band gap by 0.07 eV, but hardly changes the least direct one.", "If this gap lies between the filled and the empty d levels of Co, HSE06 may overstate it, since in pyrite it sets such levels over 1 eV farther apart than GW does (Zhang and Jiang, 2021, Front. Chem. 9, 747972). The onsets would then be too high, and the index too low.", "The remaining notes are on the crystal's structure and ground state.", "The crystal lies 21 meV per atom above another structure of this formula, a measured one (COD 9004094) in space group Pbca.", "Without spin–orbit coupling, a narrow gap in r²SCAN of a compound of Sb, Te, Hg or Tl can be too wide as well as too narrow."]}, "run_times": {"this_property": ["HSE06 single point with band energies (12 atoms, 5×5×5 k-mesh, bands at 7 k-points): 59 s on 16 vCPUs (AMD EPYC).", "r²SCAN single point with independent-particle optics, 2 runs (12 atoms, 250 k-points): 32 s (1 k-point for the optics, 37 empty bands) and 6.7 min (61 empty bands) on 4 vCPUs (AMD EPYC).", "Together these used 45 vCPU-minutes."]}}